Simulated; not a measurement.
{"step": "SiHBr3* → SiHBr2* + Br*", "face": "C49-TiSi₂(021)", "about": "Part of a network of reactions for the thermal atomic layer deposition of TiSi2 on itself. The slab was cut from the crystal at rev-vdW-DF2's lattice (a = 3.537, b = 13.585, c = 3.572 Å), and is 8.6 Å thick, with its lowest 56% of atoms held and Si outermost. In rev-vdW-DF2 it had the lowest surface energy, by only 0.1%, of 34 endings of 9 low-index faces that aren't polar, each in its smallest cell, at chemical potentials midway between those of the film's equilibria with its two neighbouring solids. In rev-vdW-DF2's tests of this slab with Cl, CO and an adatom, a finer k-mesh than the energies' moved an energy of adsorption by up to 0.010 eV (0.7%), a wider cell (where the site was the same) by 0.01 eV (0.8%), and more held layers by 0.04 eV (3.3%), where the percentages are of those energies' mean size. By rev-vdW-DF2's static energies this ending would take up more Si even at the film's Si-poor limit, so a lone fragment here binds to a face that would probably be partly covered. The solid TiSi2 of a cycle's reactions is the usual form, against which this one's static energy is -0.015 eV an atom in rev-vdW-DF2. The film is taken to be this form of the crystal, though it may grow in another, or be amorphous.", "method": "Plane-wave PAW DFT in our DFT code. rev-vdW-DF2 made the structures and vibrations, from starts that learned potentials proposed, and r²SCAN+rVV10, optB88-vdW and RPBE are single points on those structures. optB88-vdW is close kin to rev-vdW-DF2, so their agreement shows little, and RPBE has no dispersion, so it binds large fragments too weakly. A star marks what is adsorbed. Each fragment is alone in its cell on a clean face, where a film that grows is crowded and rough. Energies are electronic, with no zero-point energy unless they say so. The slab is Ti30Si60, with its lowest 50 atoms held, in a cell of 1.36 nm² by 25 Å, with a dipole correction. Its k-mesh is 2×2 shifted for structures and 3×3 for energies, which are extrapolated from a Gaussian smearing of 0.2 eV. Each energy had a search for lower electronic states. rev-vdW-DF2's also tested for a magnet, and the other methods have spin only where it found one. Wavenumbers are with the slab held still, so by the reduced mass the stretch of a bond to one of its atoms is too low, by up to about half where that atom is much the lighter. Reactants and products are each at their lowest found, and apart, from runs that aren't among those timed here. For a metal complex that any cycle doses, a whole silane, H2, O2, O3 and N2O, that is only among the forms in which it lands from the gas. Free molecules and solids were relaxed in rev-vdW-DF2 too, in cells and meshes of their own, and each method has one cutoff for them and the slab. Atoms count as bonded within 1.22 times the sum of their covalent radii plus 0.1 Å, and hollows of different stacking aren't told apart.", "search": "The learned potential PET-MAD began 18 scans and 40 guesses with the bonds half made, and refined the lowest, which it also tried at 24 other places. Another learned potential climbed from 32 copies of the lowest tops. DFT tried 2 of the lowest paths, and a lower one may exist. Moves between sites and conformers are taken to be faster than the step. One calculator jumped between all these structures, which is the likely cause of any warning on its trajectory's energy.", "known_errors": ["Against 15 barriers of small molecules on Ru, Rh, Ir and NiAl, derived from measurements (three are those of functionals that match molecular beams, one of them RPBE), the mean absolute error was 0.41 eV (46% of the mean size) in rev-vdW-DF2, 0.50 (55%) in r²SCAN+rVV10, 0.35 (39%) in optB88-vdW and 0.16 (18%) in RPBE. On average rev-vdW-DF2 put the 7 from the gas 0.56 eV (77%) too low, the 5 splittings on the surface 0.29 eV (31%) too low and the 3 recombinations 0.28 eV (22%) too high. In rev-vdW-DF2, 29 differences between them of over 0.2 eV (0.87 on average) were 58% off, and 86% had the right sign. So rev-vdW-DF2 missed our pass mark (0.2 eV and 25%, with differences under 50% off and 85% right in sign). RPBE met it. Trends between faces are barely tested. No measured case had a halogen, a precursor or a large ligand, or was on Mo or a silicide.", "A random 162 steps were searched again on PET-MAD alone, about three times as hard and from another seed. In rev-vdW-DF2 its top was over 0.1 eV lower (about 14% of a typical barrier) in 24, and that much higher in 11. Only 10 of the lower ones were converged saddles that lead to the products, and those were at most 0.5 eV lower.", "As a test of the program alone, VASP made r²SCAN+rVV10 single points on the same structures for 1099 steps of smaller fragments without spin. Its barriers differed from our DFT code's by a mean 0.004 eV (0.6% of their mean size), and by at most 0.03."], "outcome": "The top is a saddle that was converged on DFT's forces, with a negative curvature along its mode. DFT relaxations from its two sides gave the structures before and after it. Those could stop at 0.05 eV/Å, so either may be a shelf and no true minimum. The saddle's mode hardly changes the reacting Si–Br distance, so it's mainly another motion, such as a turn, a slide or an approach to the slab.", "top_above_the_reactants_eV": {"rev-vdW-DF2": 0.14, "r²SCAN+rVV10": 0.2, "optB88-vdW": 0.22, "RPBE": 0.49, "range": "0.35 eV, 133% of their mean size (0.08 eV without RPBE)"}, "top_above_the_free_molecule_eV": {"rev-vdW-DF2": -0.28, "r²SCAN+rVV10": -0.23, "optB88-vdW": -0.32, "RPBE": 0.72, "range": "1.04 eV, 268% of their mean size (0.09 eV without RPBE)", "signs": "differ, but only by RPBE's"}, "reaction_energy_eV": {"rev-vdW-DF2": -1.45, "r²SCAN+rVV10": -1.55, "optB88-vdW": -1.31, "RPBE": -0.89, "range": "0.66 eV, 51% of their mean size (0.24 eV without RPBE)", "signs": "agree"}, "rates": {"about": "By transition-state theory, at kT/h over the highest in free energy of the top and the two sides, with no tunnelling, diffusion or count of equivalent paths. Where two fragments meet, a constant is per site, and is to be multiplied by both coverages. The adsorbate's atoms vibrate harmonically on a rigid slab, with imaginary modes and those under 50 cm⁻¹ raised to that, which understates the entropy of what is loosely bound.", "°C": [200, 300, 400], "forward": {"rev-vdW-DF2_zero_point_change_to_the_top_eV": -0.05, "rev-vdW-DF2_prefactor_over_the_top_at_300_°C_per_s": "1.7e+12", "log10_rate_constant_per_s": {"rev-vdW-DF2": [11.2, 11.4, 11.5], "r²SCAN+rVV10": [10.6, 10.9, 11.1], "optB88-vdW": [10.4, 10.7, 11.0], "RPBE": [7.4, 8.3, 8.9], "range": [3.8, 3.1, 2.6], "range_without_RPBE": [0.8, 0.7, 0.5]}}, "backward": {"rev-vdW-DF2_zero_point_change_to_the_top_eV": -0.03, "rev-vdW-DF2_prefactor_over_the_top_at_300_°C_per_s": "5.1e+12", "log10_rate_constant_per_s": {"rev-vdW-DF2": [-4.0, -1.0, 1.0], "r²SCAN+rVV10": [-5.6, -2.4, -0.1], "optB88-vdW": [-3.3, -0.4, 1.5], "RPBE": [-1.8, 0.8, 2.6], "range": [3.8, 3.2, 2.7], "range_without_RPBE": [2.3, 2.0, 1.6]}}, "from_the_gas": {"about": "Of an ideal gas that is trapped at every collision, and then either leaves or takes this step, on 15 sites a nm².", "collisions_per_site_and_s_at_10_Pa": [4900.0, 4500.0, 4100.0], "log10_chance_per_collision": {"rev-vdW-DF2": [-1.7, -2.1, -2.3], "r²SCAN+rVV10": [-2.3, -2.6, -2.7], "optB88-vdW": [-1.3, -1.8, -2.0], "RPBE": [-12.4, -11.0, -9.9], "range": [11.1, 9.2, 7.9], "range_without_RPBE": [1.0, 0.8, 0.7]}}}, "in_rev-vdW-DF2": {"apart": {"SiHBr3*": "no bond to the slab", "Br*": "Br to 1 Si and 1 Ti", "SiHBr2*": "Si to 1 Si and 1 Ti; H to 1 Ti"}, "along_the_path": {"before": {"eV_against_the_top_on_the_structures_mesh": -0.11, "parting_Si2–Br4_Å": 2.22, "bonded": "no bond to the slab"}, "top": {"eV_against_the_top_on_the_structures_mesh": 0.0, "parting_Si2–Br4_Å": 2.25, "bonded": "Si to 1 Ti; H to 1 Ti"}, "after": {"eV_against_the_top_on_the_structures_mesh": -0.95, "parting_Si2–Br4_Å": 4.02, "bonded": "Si to 1 Si and 1 Ti; H to 1 Si and 2 Ti; Br to 1 Si"}}, "at_the_top": {"bonds_to_the_slab_Å": {"Si2–Ti(s)": [3.17], "H3–Ti(s)": [1.92]}, "own_bonds_Å": {"Br1–Si2": 2.23, "Si2–H3": 1.56, "Si2–Br4": 2.25, "Si2–Br5": 2.22}, "bader_charge_e": -0.22, "bader_charges_e": {"Br1": -0.64, "Si2": 2.33, "H3": -0.66, "Br4": -0.63, "Br5": -0.63}, "work_function_eV": {"clean": 4.95, "with_it": 4.99}, "d_band_centre_of_the_bonded_atoms_when_clean_eV": 1.01, "largest_move_of_a_slab_atom_Å": 0.1, "wavenumbers_cm-1": "97i 15 18 27 58 64 94 107 124 242 405 442 528 849 1764", "structure_Å": "Br1 0.00 0.00 2.95; Si2 -0.44 2.04 2.19; H3 0.40 2.15 0.89; Br4 0.86 3.48 3.33; Br5 -2.54 2.58 2.70; Ti(s) -0.12 2.37 -0.94"}}, "notes": ["SiHBr3* is taken as it lands from the gas, with no full bond from its Si to the slab. A form with one may be much lower, and may be the one in which it lands on another face.", "Past the top further bonds part, to give SiBr2* + Br* + H*, so the path doesn't end at the equation's products, and any backward rate follows only from detailed balance.", "In RPBE the reactant lies above the free molecule at this structure, so that method's rates here mean little."], "run_times": ["a search for a fragment's poses with the learned potential PET-MAD (95 atoms): 551 s on 16 vCPUs (AMD EPYC).", "a search for a step's saddles with the learned potential PET-MAD (95 atoms): 3,060 s on 16 vCPUs (Intel Xeon).", "rev-vdW-DF2 search for a saddle and its ends in our DFT code, with the learned potential PET-MAD choosing the steps (95 atoms): 1,340 s on 16 vCPUs (Intel Xeon).", "rev-vdW-DF2 relaxation of a slab in our DFT code (90 atoms): 52 s on 16 vCPUs (Intel Xeon).", "rev-vdW-DF2 single point on a slab in our DFT code, with a search for lower electronic states, 3 runs (90 to 95 atoms): 31 to 415 s each on 16 vCPUs (AMD EPYC, Intel Xeon).", "r²SCAN+rVV10 single point on a slab in our DFT code, with a search for lower electronic states, 2 runs (90 to 95 atoms): 119 to 127 s each on 16 vCPUs (AMD EPYC).", "optB88-vdW single point on a slab in our DFT code, with a search for lower electronic states, 2 runs (90 to 95 atoms): 33 to 94 s each on 16 vCPUs (AMD EPYC, Intel Xeon).", "RPBE single point on a slab in our DFT code, with a search for lower electronic states, 2 runs (90 to 95 atoms): 44 to 57 s each on 16 vCPUs (AMD EPYC, Intel Xeon).", "searches for saddles and their ends with a learned potential, and not DFT (95 atoms): 25 s on one shared H100.", "rev-vdW-DF2 force constants of an adsorbate by finite differences in our DFT code (95 atoms): 718 s on 16 vCPUs (AMD EPYC)."]}